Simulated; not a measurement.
{"material": "amorphous Y₅₆Zr₄₄ oxide", "family": "amorphous high-κ oxides", "design": {"base": "Zr", "second": "Y", "second_percent": 56, "third": null, "third_percent": 0, "fourth": null, "fourth_percent": 0, "nitrogen": 0}, "nominal_atomic_percent": {"O": 63.24, "Y": 20.59, "Zr": 16.18}, "method": "One cell of this glass, which learned potentials quenched from the melt and DFT then relaxed. One cell's values scatter about the glass's. Springs kept the hot anions from pairing. So fast a quench leaves more disorder than a real glass has, and the composition may really crystallise or unmix. VASP then calculated the cells in r²SCAN+rVV10 at one k-point, without spin. A cell counts as relaxed if no force is over 0.15 eV/Å. A learned potential proposes how the ions follow a strain or a field, and directions in which it slides are pinned. That can leave one cell's modulus a fifth too high. The moduli are Voigt's averages, an upper bound. Neighbours are counted within 1.32 times the cation's usual distance to its three nearest anions, and their means are over the cations. The mean bond length averages each kind of bond's median. The formation energy is from the elements' crystals and molecules, whose runs had their own cutoff and k-meshes, with no correction. The electrons' responses are plain r²SCAN's. The spectrum is of independent electrons on a finer mesh, with the empty bands raised by HSE06's shift. Tauc's line is fitted where α is 30,000 to 200,000 per cm, and no gap is given where it ends well below the cells' lowest transitions. The index is at 633 nm, from ε∞ in a finite field, with that spectrum's dispersion.", "check_against_measurements": {"summary": "Against measurements on dense films and bulk glasses of oxides and oxynitrides, this method's mean error, and its root-mean-square error in a change, were: density 1% low and 5% (45 cases); Young's modulus 18% low and 21% (29 cases); index 1% high and 3% (34 cases); dielectric constant κ 3% low and 37% (76 cases); Tauc gap 13% low and 23% (31 cases, and 1 with no value). Over amorphous materials of all sorts, they were 1% high and 2% for 50 bond lengths, and 1% high and 13% for 53 coordination numbers. No formation energy or thermal conductivity was compared.", "properties": {"density": {"bar": "met", "least_change_taken_as_resolved": "12%"}, "Young's modulus": {"bar": "missed, with an error in a change of 21% (23% among films), against a bar of 11% and 64% for predicting no change", "least_change_taken_as_resolved": "26%"}, "refractive index": {"bar": "missed, with an error in a change of 4.1% among films, against a bar of 3.5% and 19% for predicting no change", "least_change_taken_as_resolved": "7%"}, "dielectric constant κ": {"bar": "missed, with an error in a change of 37% (45% among films), against a bar of 15% and 90% for predicting no change", "least_change_taken_as_resolved": "57%"}, "Tauc gap": {"bar": "missed, with an error in a change of 23%, against a bar of 9% and 39% for predicting no change", "least_change_taken_as_resolved": "26%"}, "mean bond length": {"bar": "missed, with an error in a change of 2.7% among films, against a bar of 2% and 22% for predicting no change", "least_change_taken_as_resolved": "4%"}, "mean coordination number": {"bar": "missed, with an error in a change of 13% (15% among films), against a bar of 10% and 69% for predicting no change", "least_change_taken_as_resolved": "17%"}}}, "known_limit": "In the comparison with measurements, five of nine films with much La or Zr had a calculated κ of 1.6 to 1.8 times the measured one, though two of LaLuO₃ had a third too little. So a rise in κ that comes from adding either may not be real.", "atoms_in_the_cell": {"O": 62, "Y": 20, "Zr": 16}, "density_g_per_cm3": 5.135, "youngs_modulus_gpa": 112.34, "mean_coordination": 6.194, "mean_bond_length_angstrom": 2.22, "formation_energy_ev_per_atom": -3.759, "bulk_modulus_gpa": 103.076, "shear_modulus_gpa": 42.606, "failures": [], "structure_from_the_learned_potential": {"cubic_cell_side_angstrom": 11.123, "positions_angstrom": {"O": [[3.224, 7.322, 10.209], [7.048, 0.282, 11.049], [1.226, 2.635, 10.312], [0.207, 1.946, 6.821], [8.742, 3.565, 3.947], [5.994, 4.738, 6.296], [0.282, 7.042, 3.538], [6.737, 7.453, 5.843], [2.805, 2.043, 3.833], [2.425, 5.351, 2.616], [3.161, 4.78, 5.523], [9.634, 1.294, 9.158], [5.291, 8.227, 3.513], [7.488, 3.139, 8.514], [8.851, 1.586, 6.359], [9.622, 4.526, 9.501], [7.666, 4.679, 0.539], [9.423, 4.295, 6.53], [6.751, 9.23, 8.56], [4.665, 9.484, 10.919], [10.885, 1.229, 4.054], [3.587, 3.98, 8.417], [3.117, 1.687, 6.432], [5.561, 4.773, 3.721], [5.391, 3.236, 10.207], [9.188, 7.445, 11.006], [5.811, 1.99, 6.642], [6.606, 7.634, 10.826], [2.936, 7.533, 4.752], [10.134, 10.135, 0.478], [1.088, 10.312, 9.456], [0.955, 4.731, 8.389], [10.266, 4.793, 1.547], [8.979, 9.623, 5.938], [3.67, 9.578, 8.298], [4.79, 6.292, 1.161], [3.901, 2.579, 1.185], [2.149, 0.436, 0.484], [3.767, 1.028, 9.306], [3.778, 6.857, 7.503], [9.74, 1.876, 1.159], [3.179, 8.328, 1.826], [6.992, 2.549, 1.589], [6.106, 5.773, 9.029], [0.604, 4.114, 5.097], [9.475, 9.373, 8.706], [0.701, 6.803, 0.387], [8.132, 6.678, 3.296], [3.311, 10.134, 5.57], [4.487, 10.715, 2.496], [9.327, 7.055, 5.876], [8.041, 0.086, 3.583], [6.278, 10.423, 5.859], [1.893, 10.583, 3.227], [9.718, 8.978, 3.309], [1.024, 7.37, 8.574], [7.056, 9.326, 1.771], [0.805, 6.95, 6.037], [5.879, 1.661, 3.927], [8.596, 6.802, 8.377], [2.604, 4.84, 10.765], [0.555, 9.816, 6.081]], "Y": [[10.149, 10.961, 7.351], [4.6, 3.056, 4.95], [1.687, 0.571, 5.149], [11.059, 8.499, 10.135], [7.312, 2.252, 10.533], [9.969, 10.999, 2.569], [5.088, 7.936, 9.135], [9.873, 6.983, 1.987], [2.288, 8.49, 6.85], [0.048, 0.81, 10.685], [1.935, 3.418, 6.894], [6.47, 0.441, 2.082], [7.45, 8.79, 3.985], [4.547, 0.169, 7.121], [4.819, 6.399, 5.216], [5.462, 4.279, 1.613], [7.943, 9.502, 10.599], [10.51, 6.061, 7.522], [7.875, 5.441, 5.068], [0.307, 4.563, 10.81]], "Zr": [[2.66, 6.543, 1.03], [3.052, 0.966, 2.225], [8.829, 3.487, 1.935], [9.396, 3.012, 8.121], [5.678, 4.036, 8.139], [5.34, 8.253, 1.326], [2.586, 5.954, 8.898], [1.644, 5.75, 4.392], [7.852, 6.094, 10.174], [3.444, 9.223, 3.683], [7.118, 0.949, 5.336], [10.628, 8.3, 5.026], [3.322, 2.802, 10.346], [7.975, 8.393, 7.244], [10.235, 2.763, 5.133], [3.088, 10.45, 10.078]]}}, "structure_relaxed_by_dft": {"cubic_cell_side_angstrom": 11.101, "positions_angstrom": {"O": [[3.188, 7.345, 10.195], [7.066, 0.296, 11.021], [1.233, 2.625, 10.286], [0.217, 1.936, 6.805], [8.692, 3.53, 3.966], [5.989, 4.734, 6.287], [0.298, 7.043, 3.513], [6.715, 7.441, 5.836], [2.791, 2.039, 3.831], [2.43, 5.317, 2.609], [3.153, 4.772, 5.518], [9.603, 1.292, 9.14], [5.279, 8.206, 3.504], [7.488, 3.146, 8.496], [8.838, 1.586, 6.361], [9.587, 4.528, 9.516], [7.649, 4.674, 0.547], [9.412, 4.298, 6.52], [6.719, 9.231, 8.536], [4.669, 9.482, 10.896], [10.863, 1.221, 4.045], [3.572, 3.961, 8.409], [3.126, 1.687, 6.427], [5.543, 4.763, 3.713], [5.4, 3.23, 10.193], [9.164, 7.434, 10.976], [5.816, 1.995, 6.63], [6.588, 7.616, 10.801], [2.928, 7.516, 4.752], [10.128, 10.108, 0.472], [1.062, 10.303, 9.392], [0.933, 4.714, 8.379], [10.243, 4.794, 1.578], [8.971, 9.618, 5.919], [3.664, 9.545, 8.275], [4.773, 6.279, 1.15], [3.908, 2.534, 1.176], [2.125, 0.399, 0.48], [3.761, 1.014, 9.286], [3.765, 6.827, 7.499], [9.717, 1.901, 1.13], [3.164, 8.319, 1.82], [6.974, 2.549, 1.593], [6.092, 5.754, 9.014], [0.598, 4.102, 5.082], [9.446, 9.349, 8.682], [0.691, 6.776, 0.373], [8.111, 6.655, 3.297], [3.317, 10.117, 5.561], [4.469, 10.691, 2.496], [9.3, 7.057, 5.858], [8.026, 0.093, 3.566], [6.289, 10.394, 5.83], [1.87, 10.548, 3.222], [9.69, 8.959, 3.294], [1.021, 7.355, 8.551], [7.053, 9.312, 1.761], [0.796, 6.936, 6.018], [5.855, 1.647, 3.911], [8.571, 6.796, 8.353], [2.614, 4.828, 10.755], [0.564, 9.799, 6.065]], "Y": [[10.144, 10.937, 7.347], [4.587, 3.044, 4.939], [1.687, 0.569, 5.153], [11.027, 8.486, 10.113], [7.358, 2.265, 10.519], [9.958, 10.974, 2.555], [5.078, 7.907, 9.113], [9.845, 6.984, 1.981], [2.289, 8.463, 6.838], [0.048, 0.807, 10.656], [1.933, 3.414, 6.891], [6.444, 0.448, 2.063], [7.432, 8.785, 3.978], [4.562, 0.155, 7.107], [4.812, 6.383, 5.198], [5.441, 4.263, 1.599], [7.919, 9.48, 10.567], [10.49, 6.066, 7.505], [7.853, 5.423, 5.078], [0.3, 4.537, 10.822]], "Zr": [[2.65, 6.535, 1.036], [3.025, 0.953, 2.223], [8.798, 3.492, 1.952], [9.399, 3.019, 8.108], [5.669, 4.01, 8.121], [5.329, 8.241, 1.317], [2.569, 5.94, 8.897], [1.638, 5.734, 4.382], [7.841, 6.068, 10.143], [3.434, 9.203, 3.675], [7.12, 0.957, 5.314], [10.611, 8.293, 5.009], [3.332, 2.793, 10.314], [7.954, 8.392, 7.219], [10.211, 2.749, 5.127], [3.073, 10.412, 10.048]]}}, "run_times": ["melt and quench on the learned potential PET-MAD-S 1.6 (with VASP's single points, to correct its pressure), 6 runs (98 to 103 atoms): 5,870 to 12,470 s each on 4 vCPUs (AMD EPYC).", "r²SCAN+rVV10 relaxation in VASP, 6 runs (98 to 103 atoms): 343 to 1,513 s each on 16 vCPUs (AMD EPYC, Intel Xeon).", "r²SCAN response to a field in VASP, 4 runs (98 to 103 atoms): 2,246 to 3,095 s each on 16 vCPUs (AMD EPYC).", "r²SCAN+rVV10 force constants in VASP, 4 runs (98 to 103 atoms): 531 to 846 s each on 16 vCPUs (AMD EPYC, Intel Xeon).", "r²SCAN+rVV10 elastic constants in VASP, 6 runs (98 to 103 atoms): 692 to 1,309 s each on 16 vCPUs (AMD EPYC, Intel Xeon).", "HSE06 levels in VASP, 4 runs (98 to 103 atoms): 241 to 478 s each on 16 vCPUs (AMD EPYC, Intel Xeon).", "r²SCAN optical spectrum in VASP, 4 runs (98 to 103 atoms): 760 to 1,082 s each on 16 vCPUs (AMD EPYC)."]}